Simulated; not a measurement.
{"formula": "Sr3MgCoO6", "space_group": "C2/c", "property": "magnetic ground state among collinear orders", "method": {"name": "r²SCAN+U (U = 2.3 eV on Co)", "program": "dft", "known_error": "On oxides and halides with a U in our tests, it told rightly whether a magnet has a net moment or is an antiferromagnet in 158 of 184, missed measured ordered moments by 0.3 μB on average, and gave an order to 10 of 11 that really have none. Its competing phases and elements may have used one too. Put on one zero, their energies agreed within 0.13 meV per atom in nine of ten, but about one magnetic run in fifty ended in another state."}, "notes": ["The moments are spins alone, and a site's is that within a sphere whose radius is about 0.4 of its atom's shortest bond.", "A label such as O3 counts that element's sites, in the structure's order.", "The crystal's structure is within 0.1 Å of space group R-3c.", "In our tests on oxides, the gap in r²SCAN with a U missed measured ones by 0.5 eV on average, and was about as often too wide as too narrow.", "With a U, an order of the d orbitals can distort a crystal far more than it really does."], "caution": "Some of these results are doubtful; see the notes after them.", "structure": {"cell": {"a": 9.005, "b": 9.539, "c": 6.595, "beta": 94.61}, "sites": [["Sr", "4e", 0, 0.1153, 0.25], ["Sr", "8f", 0.1832, 0.4325, 0.3844], ["Mg", "4e", 0, 0.7488, 0.25], ["Co", "4c", 0.25, 0.25, 0], ["O", "8f", 0.0681, 0.3442, 0.038], ["O", "8f", 0.13, 0.0935, 0.9116], ["O", "8f", 0.223, 0.3138, 0.722]], "relaxed_in": "r²SCAN+U (U = 2.3 eV on Co)", "starting_structure": "a guess, made by putting other elements into another crystal's structure, and relaxing or resizing it with learned potentials"}, "values": {"magnetic_order": "ferromagnetic", "kind_of_order_is_decided_in_this_method": false, "net_moment_μB_per_formula_unit": 1.0, "magnetisation_T": 0.083, "site_moments_μB": {"Co": 1.06, "O3": -0.04}, "list_of_orders": [{"order": "spins opposed in all of the Co–Co pairs at 5.36 Å, 1/3 at 5.80 Å and all at 6.56 Å", "energy_meV_per_magnetic_atom": -0.6}, {"order": "spins opposed in none of the Co–Co pairs at 5.36 Å, 2/3 at 5.80 Å and half at 6.56 Å", "energy_meV_per_magnetic_atom": -0.4}, {"order": "spins opposed in all of the Co–Co pairs at 5.36 Å, all at 5.80 Å and none at 6.56 Å", "energy_meV_per_magnetic_atom": -0.3}, {"order": "spins opposed in half of the Co–Co pairs at 5.36 Å, half at 5.80 Å and all at 6.56 Å", "energy_meV_per_magnetic_atom": -0.2}, {"order": "parallel spins", "energy_meV_per_magnetic_atom": 0}]}, "ground_state": {"method": "r²SCAN+U", "program": "dft", "energy_above_hull_meV_per_atom": 0}, "notes_on_the_results": {"notes": ["By their coarse meshes of k-points, the list's energies can be several meV off.", "The lowest orders that were compared lie within 1 meV per magnetic atom of each other, so in this method the crystal would order only below about 10 K, if at all, unless other pairs of spins couple more strongly.", "The crystal's relaxation began in space group R-3c with 22 atoms in the primitive cell, and didn't keep that symmetry.", "The magnetic order is undecided, since the lowest states are too close to rank with confidence. One of them has opposed spins and no net moment, and the values are for another.", "No state is clearly lower than this one, of those found from 14 collinear starts. The list's distances and energies, per Co, are from rougher runs with fewer k-points, on the structure relaxed from parallel spins. With the full k-points, and relaxed only where that promised a gain, the best other state lies 0.6 meV per Co lower. That is so slight that parallel spins are shown by convention. The gap depends on the order: in r²SCAN+U and on the same k-points, another state, with opposed spins and no net moment, has a gap that is 0.15 eV wider. The list leaves out further states, from −0.1 up.", "The electrons with a U may settle in several states, and this is the lowest that a search found in this cell. The orbitals with a U have less symmetry than the starting structure, and the atoms were free to follow. A run that starts from free atoms' orbitals, with high parallel spins, ends instead in another insulating state with moments of 3.2 μB. That lies 136 meV per atom above the lowest state that a search of the orbitals finds, with both on a starting guess that a learned potential had relaxed and DFT hadn't."]}}